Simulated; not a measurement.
{"formula": "DyHBr2", "space_group": "R3m", "property": "relaxed structure and formation energy", "method": {"name": "r²SCAN+rVV10", "program": "our DFT code", "known_error": "On layered crystals in our tests, it missed measured formation enthalpies by 0.08 eV per atom and volumes by 1.9% on average. Its competing phases and elements may have used any of our builds. Put on one zero, their energies agreed within 0.13 meV per atom in nine of ten, but about one magnetic run in fifty ended in another state."}, "notes": ["A learned potential took the relaxation's first steps, and DFT finished it. No distortion of lower symmetry was looked for, except any that an order of spins or orbitals brings, so the crystal may be unstable against one.", "The hull is built from a list of measured and predicted phases of these elements, in the same method. Most of those were relaxed by a learned potential and then loosely by DFT, which in a few left the potential's cell as it was.", "The formation energy leaves out zero-point energy, which matters with so much hydrogen.", "A label such as Br1 counts that element's sites, in the structure's order.", "Dy is calculated as trivalent, with its 4f electrons held in the core, so their moment and levels are left out. Its PAW file is pslibrary's, regenerated with an added f projector that was set by agreement with VASP.", "Holding 4f in the core leaves false steps in formation energy from one lanthanide to the next. The energy above the hull mostly cancels these steps. A frozen 4f shell overstates the lanthanides' contraction. In our r²SCAN tests against measured cells, insulators' volumes were typically 2% too large with Pr or Nd and 1 to 2% too small with Dy to Tm, against 0.5% too large with Y, La or Lu.", "The gap in r²SCAN+rVV10 is usually too narrow, but the 4f levels that are left out, above all Pr's and Tb's, can really lie inside a wide gap, and make the real one narrower still."], "structure": {"cell": {"a": 3.8, "c": 20.988}, "sites": [["Dy", "3a", 0, 0, 0], ["H", "3a", 0, 0, 0.3333], ["Br", "3a", 0, 0, 0.5758], ["Br", "3a", 0, 0, 0.7574]], "relaxed_in": "r²SCAN+rVV10", "before_relaxation": {"source": "a calculated one from the Alexandria database", "space_group": "Cm", "cell": {"a": 6.649, "b": 3.838, "c": 7.863, "beta": 105.66}, "sites": [["Dy", "2a", 0, 0, 0], ["H", "2a", 0.3333, 0, 0.9999], ["Br", "2a", 0.586, 0, 0.747], ["Br", "2a", 0.7474, 0, 0.253]]}}, "values": {"formation_energy_eV_per_atom": -1.771, "energy_above_hull_meV_per_atom": 0, "band_gap_eV": 4.08, "gap_is_direct": false, "least_direct_gap_eV": 4.15, "density_g_per_cm3": 6.14, "volume_Å3_per_atom": 21.88, "magnetic_order_without_4f_moments": "none", "dimensions_of_bonding": 2, "is_polar": true, "nearest_neighbours_Å": {"Dy–H": 2.19, "Dy–Br": 2.91}, "neighbours": {"Dy": "3 H at 2.19 Å and 6 Br at 2.91 Å", "H": "3 Dy at 2.19 Å", "Br1": "3 Dy at 2.91 Å", "Br2": "3 Dy at 2.91 Å"}, "shortest_distances_of_other_pairs_Å": {"Dy–Dy": 3.8}, "lowest_mixture_of_other_formulas": [{"formula": "DyBr3", "space_group": "Cmcm", "share_of_atoms": 0.5, "formation_energy_eV_per_atom": -2.133, "structure_is_by_analogy": true}, {"formula": "DyH2Br", "space_group": "R-3m", "share_of_atoms": 0.5, "formation_energy_eV_per_atom": -1.279, "structure_is_by_analogy": true}], "energy_above_that_mixture_meV_per_atom": -65}, "notes_on_the_results": {"notes": ["The crystal's relaxation began in space group Cm with 4 atoms in the primitive cell, and ended within 0.03 Å of the higher symmetry of space group R3m.", "Through its 3 H and 6 Br, Dy shares faces with 6 Dy.", "The strongest bonds, judged by their lengths, form layers, and the shortest contact between those is Br–Br at 3.87 Å.", "The formation energy is relative to hcp Dy (taken without spin, though weak 5d moments would lower that metal by about 20 meV per atom in r²SCAN with 4f frozen), H₂ molecules and solid Br₂.", "Another structure of this formula, one built by analogy with a form of LaHBr₂, in space group P6_3/mmc, is level with the crystal, and has nearly the same volume.", "No moments survive from a start with parallel spins.", "The band gap is indirect, from the zone-boundary point k = (0, 0, 1.5) to a point near k = (0.16, 0, 0.02). The least direct gap lies at the zone-boundary point k = (0, 0, 1.5). Here k is in the reciprocal axes of the conventional cell."]}, "run_times": {"relaxation_and_ground_state": ["The learned potential PET-OMat, first guess at the structure, which DFT may not use (4 atoms): 9 s on 4 vCPUs (AMD EPYC).", "Our DFT code, r²SCAN+rVV10 single point (4 atoms, 100 k-points, spin-polarised): 14 s on 4 vCPUs (Intel Xeon).", "Our DFT code, r²SCAN+rVV10 relaxation, 2 runs (4 atoms): 9 s (108 k-points, 3 steps) and 22 s (100 k-points, 7 steps) on 4 vCPUs (Intel Xeon).", "Our DFT code, r²SCAN+rVV10 relaxation (4 atoms, 500 k-points, 3 steps): 9 s on 16 vCPUs (Intel Xeon).", "Our DFT code, r²SCAN+rVV10 single point with band energies, 3 runs (4 atoms, 108 k-points): from 8 s (bands at 203 k-points) to 15 s (bands at 36 k-points) on 4 vCPUs (Intel Xeon), summing to 34 s.", "Together these used 8.3 vCPU-minutes."]}}